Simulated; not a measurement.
{"formula": "SnIrS3", "space_group": "P2_1/m", "property": "band gap", "method": {"name": "HSE06, without phonons or spin–orbit coupling, but for the values that name the coupling", "program": "dft", "known_error": "In our tests HSE06 closed several narrow gaps, of up to 0.3 eV, and an optical one of 0.75 eV. A zero can also be false where the real crystal has a lower symmetry."}, "notes": ["The calculation keeps the crystal's symmetry, so it could miss a gap that needs orbitals or charges to order, or atoms to pair."], "structure": {"cell": {"a": 6.396, "b": 3.649, "c": 8.635, "beta": 91.84}, "sites": [["Sn", "2e", 0.0813, 0.25, 0.2036], ["Ir", "2e", 0.4193, 0.25, 0.8257], ["S", "2e", 0.1149, 0.25, 0.6598], ["S", "2e", 0.4474, 0.25, 0.3202], ["S", "2e", 0.6986, 0.25, 0.0176]], "relaxed_in": "r²SCAN+rVV10", "starting_structure": "a calculated one from the Alexandria database"}, "values": {"band_gap_eV": 0.0, "band_gap_with_spin_orbit_eV": 0.0}, "ground_state": {"method": "r²SCAN+rVV10", "program": "dft", "energy_above_hull_meV_per_atom": 120, "band_gap_eV": 0.0, "band_gap_with_spin_orbit_eV": 0.0, "magnetic_order": "none"}, "notes_on_the_results": {"notes": ["The valence and conduction bands overlap, by at least 0.50 eV.", "When HSE06 is made self-consistent with spin–orbit coupling, any gap is still under 0.05 eV."]}, "run_times": {"this_property": ["HSE06 single point with band energies (10 atoms, 80 k-points, bands at 10 k-points): 23 s on 16 vCPUs (AMD EPYC).", "HSE06 single point (10 atoms, 80 k-points): 17 s on 16 vCPUs (AMD EPYC).", "HSE06+SOC single point with band energies (10 atoms, 80 k-points, bands at 2 k-points): 2.9 min on 16 vCPUs (AMD EPYC).", "Together these used 57 vCPU-minutes."]}}